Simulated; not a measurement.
{"formula": "C4H14CaN2O7", "space_group": "P-1", "property": "Seebeck coefficient against doping and temperature", "of": {"carriers": "holes"}, "method": {"name": "Boltzmann equation at a constant relaxation time, on r²SCAN's bands with spin–orbit coupling and without rVV10", "program": "The DFT code and BoltzTraP2 26.3.1", "known_error": "In our only tests with gaps over 1 eV in r²SCAN, on three oxides and TiCoSb, whose gaps reach 2.2 eV, it fell short of all 14 measured coefficients, typically by a third. Our checks add no k-points between the lines that a note describes, so a value can occasionally be off by several times what they show, above all where many bands cross near an edge, as in a supercell."}, "notes": ["Each mass is that of one parabolic band with as many holes and the same conductivity or Seebeck coefficient.", "While one sign of carrier conducts, the coefficient depends on how the relaxation time changes with energy, and not on its length. The second set of values has scattering in proportion to the density of states, which in doped crystals missed measurements by more, nearly always falling short, and sometimes had the wrong sign.", "The highest power factor is sought among the dopings of 10¹⁷ to 10²¹ per cm³ that give the coefficient the carriers' own sign, and leave the Fermi level within 0.5 eV of the gap.", "Doping only moves the Fermi level in the static crystal's bands, which is crude at 10²¹ per cm³. Phonon drag and polarons are left out, and whether the crystal can be so doped or so heated isn't calculated.", "The remaining notes are on the crystal's structure and ground state.", "The gap in r²SCAN+rVV10 is typically 20 to 30% too narrow, by our tests."], "caution": "Some of these results are doubtful; see the notes after them.", "structure": {"cell": {"a": 5.936, "b": 9.491, "c": 9.144, "alpha": 82.14, "beta": 88.54, "gamma": 76.95}, "sites": [["Ca", "2i", 0.2181, 0.1137, 0.3866], ["C", "2i", 0.1108, 0.8863, 0.8977], ["C", "2i", 0.0331, 0.2186, 0.0327], ["C", "2i", 0.1628, 0.4727, 0.2847], ["C", "2i", 0.4211, 0.4066, 0.3055], ["O", "2i", 0.0628, 0.9438, 0.7657], ["O", "2i", 0.1526, 0.8622, 0.4708], ["O", "2i", 0.2705, 0.9088, 0.9717], ["O", "2i", 0.4006, 0.7708, 0.2349], ["O", "2i", 0.3936, 0.056, 0.6354], ["O", "2i", 0.4412, 0.5176, 0.7484], ["O", "2i", 0.4782, 0.2792, 0.3747], ["N", "2i", -0.0237, 0.619, 0.6334], ["N", "2i", 0.2566, 0.1893, 0.1072], ["H", "2i", -0.0656, 0.3282, 0.048], ["H", "2i", 0.1296, 0.5854, 0.3099], ["H", "2i", -0.0268, 0.6097, 0.5242], ["H", "2i", 0.2033, 0.824, 0.3778], ["H", "2i", 0.1455, 0.5869, 0.668], ["H", "2i", 0.124, 0.4823, 0.1669], ["H", "2i", 0.0449, 0.2127, 0.9138], ["H", "2i", 0.2758, 0.8063, 0.5413], ["H", "2i", 0.2753, 0.0154, 0.6968], ["H", "2i", 0.3451, 0.8172, 0.134], ["H", "2i", 0.3406, 0.2698, 0.0731], ["H", "2i", 0.4379, 0.1302, 0.6879], ["H", "2i", 0.3595, 0.0992, 0.0721], ["H", "2i", 0.4601, 0.665, 0.2324]], "relaxed_in": "r²SCAN+rVV10", "starting_structure": "a measured one from the Crystallography Open Database"}, "values": {"net_doping_per_cm3": [1e+18, 1e+19, 1e+20, 1e+21], "seebeck_coefficient_microvolt_per_K": {"300 K": [698, 499, 302, 108], "600 K": [745, 546, 348, 145], "900 K": [773, 574, 376, 175]}, "seebeck_coefficient_with_scattering_by_density_of_states_microvolt_per_K": {"300 K": [675, 478, 285, 120], "600 K": [740, 542, 344, 142], "900 K": [767, 569, 370, 169]}, "seebeck_coefficient_by_axis_microvolt_per_K": {"best conducting": {"300 K": [703, 504, 307, 110], "600 K": [747, 548, 349, 146], "900 K": [773, 575, 376, 175]}, "second": {"300 K": [632, 434, 236, 43], "600 K": [694, 495, 297, 103], "900 K": [736, 538, 339, 145]}, "third": {"300 K": [611, 412, 214, 33], "600 K": [716, 518, 323, 166], "900 K": [792, 594, 397, 218]}}, "conductivity_over_relaxation_time_1e18_per_ohm_m_s": {"300 K": [0.0093, 0.093, 0.92, 8.6], "600 K": [0.0077, 0.077, 0.76, 6.9], "900 K": [0.006, 0.06, 0.59, 5.3]}, "conductivity_over_relaxation_time_by_axis_1e18_per_ohm_m_s": {"best conducting": {"300 K": [0.026, 0.26, 2.6, 25], "600 K": [0.022, 0.22, 2.2, 20], "900 K": [0.017, 0.17, 1.7, 15]}, "second": {"300 K": [0.0012, 0.012, 0.11, 0.6], "600 K": [0.00063, 0.0063, 0.06, 0.42], "900 K": [0.0004, 0.004, 0.039, 0.3]}, "third": {"300 K": [0.00065, 0.0064, 0.058, 0.23], "600 K": [0.00032, 0.0031, 0.03, 0.22], "900 K": [0.00024, 0.0024, 0.024, 0.21]}}, "fermi_level_below_the_valence_band_top_eV": {"300 K": [-0.15, -0.09, -0.03, 0.06], "600 K": [-0.35, -0.23, -0.11, 0.03], "900 K": [-0.57, -0.39, -0.21, -0.01]}, "conductivity_mass_in_electron_masses": {"300 K": [3.0, 3.0, 3.1, 3.3], "600 K": [3.7, 3.7, 3.7, 4.1], "900 K": [4.7, 4.7, 4.8, 5.3]}, "seebeck_mass_in_electron_masses": {"300 K": [4.9, 4.9, 4.8, 4.0], "600 K": [3.5, 3.5, 3.5, 2.9], "900 K": [2.9, 2.9, 2.9, 2.6]}, "highest_power_factor_over_relaxation_time_1e10_W_per_m_K2_s": {"300 K": 12, "600 K": 16, "900 K": 16}, "doping_at_that_power_factor_per_cm3": {"300 K": 5e+20, "600 K": 6e+20, "900 K": 8e+20}, "seebeck_coefficient_at_that_power_factor_microvolt_per_K": {"300 K": 173, "600 K": 190, "900 K": 195}, "gap_of_these_bands_eV": 5.07}, "ground_state": {"method": "r²SCAN+rVV10", "program": "dft", "energy_above_hull_meV_per_atom": 76, "magnetic_order": "none"}, "notes_on_the_results": {"notes": ["The bands have a gap of 5.07 eV, against a gap of 5.07 eV without spin–orbit coupling.", "Within 0.3 eV of their top, the valence bands have maxima at the zone-boundary point k = (0.5, 0, −0.5) (one valley), at the zone-boundary point k = (0.5, 0, 0) (one valley, 0.04 eV lower), at the zone-boundary point k = (0.5, 0.5, 0) (one valley, 0.23 eV lower) and at the zone-boundary point k = (0.5, 0, 0) (one valley, 0.25 eV lower). Here k is in the reciprocal axes of the conventional cell. Valleys with a barrier of under 15 meV between them count as one. Where two bands cross, the interpolation can make the crossing look like a valley.", "The sums count the calculated bands' states within 1.2 eV of the band edges, with BoltzTraP2's limit on the Fermi function's argument (fd._FD_XMAX) set to 60. For the second set, our script finds the mean squared velocity at each energy in bins of 0.005 meV, on up to eight randomly shifted k-meshes.", "BoltzTraP2 interpolated the bands from 1,108 k-points that symmetry leaves distinct, and misses further points near the edges by about 1 meV. The crystal's lattice planes lie up to 9.2 Å apart, so each k-point near a band edge was put on a line of 16 across the zone, at right angles to those planes. As a check, the sums were repeated with lines of half as many, and with a Fourier series that is smoother from one line to the next, each time with other random shifts. That changes the given tables of Seebeck coefficients and conductivities by 1% or less, with a coefficient's size taken as at least 86 μV/K and at most 500.", "The values without an axis are for grains of all orientations side by side. In so low a symmetry the axes are the conductivity's principal ones, which are found anew at each doping and temperature. It can conduct under 5% as well along the second and along the third as it does at best, so the coefficient there is of little use.", "The remaining notes are on the crystal's structure and ground state.", "The crystal's relaxation moved far from the starting structure."]}, "run_times": {"this_property": ["r²SCAN single point, 2 runs (56 atoms): 8 s (24 k-points) and 25 s (84 k-points) on 16 vCPUs (AMD EPYC).", "r²SCAN single point with band energies, 3 runs (56 atoms, 24 k-points): from 10 s (bands at 15 k-points) to 26 s (bands at 85 k-points) on 16 vCPUs (AMD EPYC), summing to 56 s.", "r²SCAN+SOC single point with band energies, 2 runs (56 atoms, 24 k-points): 1.9 min (bands at 43 k-points) and 5.6 min (bands at 209 k-points) on 16 vCPUs (Intel Xeon).", "r²SCAN+SOC single point with band energies, 5 runs (56 atoms, 24 k-points): from 3.0 min to 5.7 min (both of those: bands at 180 k-points) on 16 vCPUs (Intel Xeon), summing to 25 min.", "BoltzTraP2, band interpolation and Boltzmann transport, 3 runs (56 atoms, 20 bands): from 27 s to 28 s (both of those: 1,108 irreducible k-points) on 4 vCPUs (AMD EPYC), summing to 82 s.", "BoltzTraP2, band interpolation and search for valleys (56 atoms, 20 bands, 212 irreducible k-points): 2 s on 4 vCPUs (Intel Xeon).", "Together these used 9.1 vCPU-hours."]}}